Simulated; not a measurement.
{"formula": "Cd4ZnSe5", "space_group": "R3m", "property": "effective masses", "method": {"name": "r²SCAN+rVV10 without spin–orbit coupling or phonons, as the bare bands' conductivity masses, averaged over each edge's carriers at 300 K", "program": "The DFT code and BoltzTraP2 26.3.1", "known_error": "In our tests against HSE06 with spin–orbit coupling, r²SCAN's mean masses were 8% off for the electrons of 12 semiconductors and 13% off for the holes of nine, which were mostly too light."}, "notes": ["A carrier's mass is the harmonic mean over directions.", "The distance to the next band is the least at one k-point, among the states within 0.1 eV of the edge.", "Spin–orbit coupling splits a degenerate valence top, and can make the holes' density-of-states mass lighter."], "caution": "The crystal's structure or ground state is in some doubt; see the notes after the results.", "structure": {"cell": {"a": 4.24, "c": 52.34}, "sites": [["Cd", "3a", 0, 0, 0], ["Cd", "3a", 0, 0, 0.1965], ["Cd", "3a", 0, 0, 0.4018], ["Cd", "3a", 0, 0, 0.5983], ["Zn", "3a", 0, 0, 0.7986], ["Se", "3a", 0, 0, 0.0503], ["Se", "3a", 0, 0, 0.2468], ["Se", "3a", 0, 0, 0.4523], ["Se", "3a", 0, 0, 0.6485], ["Se", "3a", 0, 0, 0.8452]], "relaxed_in": "r²SCAN+rVV10", "starting_structure": "a calculated one from the Alexandria database"}, "values": {"electron_mass_mₑ": 0.11, "electron_masses_by_direction_mₑ": {"in the ab plane": 0.11, "along c": 0.11}, "electron_density_of_states_mass_mₑ": 0.1, "effective_density_of_conduction_states_at_300_K_per_cm3": 8.2e+17, "conduction_bottom_at": "Γ", "distance_to_the_next_conduction_band_eV": 1.06, "hole_mass_mₑ": 0.84, "hole_masses_by_direction_mₑ": {"in the ab plane": 0.62, "along c": 2.8}, "hole_density_of_states_mass_mₑ": 1.6, "effective_density_of_valence_states_at_300_K_per_cm3": 5.1e+19, "valence_top_at": "Γ", "distance_to_the_next_valence_band_eV": 0.0}, "ground_state": {"method": "r²SCAN+rVV10", "program": "dft", "energy_above_hull_meV_per_atom": 18, "magnetic_order": "none"}, "notes_on_the_results": {"notes": ["Two bands meet at the valence top.", "The remaining notes are on the crystal's structure and ground state.", "At its size, the gap in r²SCAN+rVV10 is typically 20 to 40% too narrow, by our tests, and can be under half the real one."]}, "run_times": {"this_property": ["r²SCAN+rVV10 single point with band energies (10 atoms, 49 k-points, bands at 28 k-points): 18 s on 4 vCPUs (AMD EPYC).", "r²SCAN+rVV10 single point with band energies, 5 runs (10 atoms, 49 k-points): from 11 s (bands at 85 k-points) to 37 s (bands at 320 k-points) on 16 vCPUs (AMD EPYC), summing to 2.0 min.", "BoltzTraP2, band interpolation and Boltzmann transport (10 atoms, 8 bands, 470 irreducible k-points): 11 s on 4 vCPUs (AMD EPYC).", "Together these used 33 vCPU-minutes."]}}